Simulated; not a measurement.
{"material": "amorphous Ga₀.₈Zn₀.₂O₁.₄ on GaN", "family": "amorphous insulators on GaN and silicon carbide", "design": {"channel": "GaN", "host": "Ga", "guest": "Zn", "share": 0.2, "nitrogen": 0}, "what": "one periodic stack of amorphous Ga₀.₈Zn₀.₂O₁.₄ and GaN(0001), with two interfaces", "formula": "Ga164Zn11H18N120O86", "method": "Quenched from the melt with the learned potential PET-MAD, and partly relaxed in r²SCAN with the channel's inner planes held. The barriers use this stack's line-up, HSE06 edges for the channel, and dielectric-dependent PBE0 edges for the vibrating glass. The channel is two mirrored halves, whose backs are capped with hydrogen and face each other across a gap.", "check_against_measurements": {"summary": "Barriers for holes were compared with 18 photoemission values from three groups, mostly of simple oxides on GaN. A change of insulator within one group's values was 0.63 eV off, against 1.03 eV for predicting no change, but among the metal oxides alone it was hardly better than predicting no change. Barriers for electrons failed the same check (1.6 eV off, no better than no change), and oxynitrides, the interface's own dipole and the other properties are unchecked.", "properties": {"barrier for holes": {"bar": "missed, with an error in a change of 0.63 eV, where 0.5 was allowed and predicting no change gives 1.03", "least_change_taken_as_resolved": "0.65 eV"}}, "failed": {"barrier for electrons": "an error in a change of 1.63 eV, against a bar of 0.50 and 1.60 for predicting no change"}}, "known_limit": "Against 12 measured cases on GaN and SiC, ten of this method's conduction edges were within about 0.8 eV, as often high as low. MgO's was about 3 eV too low, and that of an oxide of Al and Ti 1.5 eV too high. So a change in the barrier for electrons between insulators was no better than predicting none.", "caveats": ["By our own rule, a cell is partly crystallised if its cations' strongest Bragg peak is over half a perfect crystal's. Glassy ones have 0.15 to 0.4 of it, and some lie between.", "The hybrid's gaps of these glasses can miss those of real films by about 2 eV either way. Silica's is 9.9 eV against a measured 8.9 (Afanas'ev and Stesmans, 2000), and MgO's barriers on GaN are 2.3 eV for holes and 0.1 for electrons, against a measured 1.2 and 2.8 (Supardan and colleagues, 2019)."], "against_photoemission": "This very pair wasn't compared. In the check's Ga₂O₃ on GaN, the insulator's conduction edge over the channel's valence edge is 0.38 eV below one group's measured value, and the barrier for holes is within 0.1 eV of one group's measured value. This design may miss by another amount.", "quench_ps": 13.8, "partly_crystallised": false, "strongest_bragg_peak_of_the_cations": 0.178, "barriers_ev": {"electrons": 0.457, "holes": 1.029}, "r2scan_gap_at_one_k_point_ev": 2.014, "largest_force_left_ev_angstrom": 0.104, "structure_from_learned_potential": {"lattice_angstrom": [[9.567, 5.524, 0.0], [-9.567, 5.524, 0.0], [0.0, 0.0, 48.185]], "sites_fractional": [["Ga", 0.9965, 0.4954, 0.5826], ["Ga", 0.1653, 0.8296, 0.5837], ["Ga", 0.9976, 0.9965, 0.5829], ["Ga", 0.1696, 0.3351, 0.5819], ["Ga", 0.3324, 0.668, 0.5839], ["Ga", 0.3328, 0.168, 0.5822], ["Ga", 0.5029, 0.5036, 0.5809], ["Ga", 0.6648, 0.8345, 0.5801], ["Ga", 0.5011, 0.0005, 0.5809], ["Ga", 0.6635, 0.3296, 0.5807], ["Ga", 0.8352, 0.6664, 0.5801], ["Ga", 0.8359, 0.1676, 0.5814], ["N", 0.164, 0.6634, 0.5697], ["N", 0.3311, 0.9993, 0.5699], ["N", 0.1649, 0.165, 0.5698], ["N", 0.3347, 0.5033, 0.5691], ["N", 0.4966, 0.8324, 0.5683], ["N", 0.4984, 0.3338, 0.5682], ["N", 0.669, 0.6687, 0.5682], ["N", 0.8341, 0.9994, 0.5684], ["N", 0.6684, 0.1656, 0.5681], ["N", 0.8315, 0.497, 0.5686], ["N", 0.0025, 0.8337, 0.5687], ["N", 0.0035, 0.3341, 0.5685], ["Ga", 0.1665, 0.6663, 0.5291], ["Ga", 0.3324, 0.9996, 0.5288], ["Ga", 0.1662, 0.1663, 0.5288], ["Ga", 0.3333, 0.501, 0.5286], ["Ga", 0.4989, 0.8327, 0.5281], ["Ga", 0.4997, 0.3333, 0.528], ["Ga", 0.6669, 0.6668, 0.5279], ["Ga", 0.8339, 0.0001, 0.5282], ["Ga", 0.6672, 0.1664, 0.5279], ["Ga", 0.8336, 0.4994, 0.5282], ["Ga", 0.001, 0.834, 0.5284], ["Ga", 0.0007, 0.3338, 0.5283], ["N", 0.0, 0.5, 0.5151], ["N", 0.1667, 0.8333, 0.5151], ["N", 0.0, 0.0, 0.5151], ["N", 0.1667, 0.3333, 0.5151], ["N", 0.3333, 0.6667, 0.5151], ["N", 0.3333, 0.1667, 0.5151], ["N", 0.5, 0.5, 0.5151], ["N", 0.6667, 0.8333, 0.5151], ["N", 0.5, 0.0, 0.5151], ["N", 0.6667, 0.3333, 0.5151], ["N", 0.8333, 0.6667, 0.5151], ["N", 0.8333, 0.1667, 0.5151], ["Ga", 0.0, 0.5, 0.4745], ["Ga", 0.1667, 0.8333, 0.4745], ["Ga", 0.0, 0.0, 0.4745], ["Ga", 0.1667, 0.3333, 0.4745], ["Ga", 0.3333, 0.6667, 0.4745], ["Ga", 0.3333, 0.1667, 0.4745], ["Ga", 0.5, 0.5, 0.4745], ["Ga", 0.6667, 0.8333, 0.4745], ["Ga", 0.5, 0.0, 0.4745], ["Ga", 0.6667, 0.3333, 0.4745], ["Ga", 0.8333, 0.6667, 0.4745], ["Ga", 0.8333, 0.1667, 0.4745], ["N", 0.1667, 0.6667, 0.4612], ["N", 0.3333, 1.0, 0.4612], ["N", 0.1667, 0.1667, 0.4612], ["N", 0.3333, 0.5, 0.4612], ["N", 0.5, 0.8333, 0.4612], ["N", 0.5, 0.3333, 0.4612], ["N", 0.6667, 0.6667, 0.4612], ["N", 0.8333, 1.0, 0.4612], ["N", 0.6667, 0.1667, 0.4612], ["N", 0.8333, 0.5, 0.4612], ["N", 0.0, 0.8333, 0.4612], ["N", 1.0, 0.3333, 0.4612], ["Ga", 0.1667, 0.6667, 0.4206], ["Ga", 0.3333, 1.0, 0.4206], ["Ga", 0.1667, 0.1667, 0.4206], ["Ga", 0.3333, 0.5, 0.4206], ["Ga", 0.5, 0.8333, 0.4206], ["Ga", 0.5, 0.3333, 0.4206], ["Ga", 0.6667, 0.6667, 0.4206], ["Ga", 0.8333, 1.0, 0.4206], ["Ga", 0.6667, 0.1667, 0.4206], ["Ga", 0.8333, 0.5, 0.4206], ["Ga", 0.0, 0.8333, 0.4206], ["Ga", 1.0, 0.3333, 0.4206], ["N", 0.0, 0.5, 0.4073], ["N", 0.1667, 0.8333, 0.4073], ["N", 0.0, 0.0, 0.4073], ["N", 0.1667, 0.3333, 0.4073], ["N", 0.3333, 0.6667, 0.4073], ["N", 0.3333, 0.1667, 0.4073], ["N", 0.5, 0.5, 0.4073], ["N", 0.6667, 0.8333, 0.4073], ["N", 0.5, 0.0, 0.4073], ["N", 0.6667, 0.3333, 0.4073], ["N", 0.8333, 0.6667, 0.4073], ["N", 0.8333, 0.1667, 0.4073], ["Ga", 0.0, 0.5, 0.3667], ["Ga", 0.1667, 0.8333, 0.3667], ["Ga", 0.0, 0.0, 0.3667], ["Ga", 0.1667, 0.3333, 0.3667], ["Ga", 0.3333, 0.6667, 0.3667], ["Ga", 0.3333, 0.1667, 0.3667], ["Ga", 0.5, 0.5, 0.3667], ["Ga", 0.6667, 0.8333, 0.3667], ["Ga", 0.5, 0.0, 0.3667], ["Ga", 0.6667, 0.3333, 0.3667], ["Ga", 0.8333, 0.6667, 0.3667], ["Ga", 0.8333, 0.1667, 0.3667], ["N", 0.1667, 0.6667, 0.3534], ["N", 0.3333, 1.0, 0.3534], ["N", 0.1667, 0.1667, 0.3534], ["N", 0.3333, 0.5, 0.3534], ["N", 0.5, 0.8333, 0.3534], ["N", 0.5, 0.3333, 0.3534], ["N", 0.6667, 0.6667, 0.3534], ["N", 0.8333, 1.0, 0.3534], ["N", 0.6667, 0.1667, 0.3534], ["N", 0.8333, 0.5, 0.3534], ["N", 0.0, 0.8333, 0.3534], ["N", 1.0, 0.3333, 0.3534], ["H", 0.3333, 1.0, 0.3322], ["H", 0.1667, 0.1667, 0.3322], ["H", 0.3333, 0.5, 0.3322], ["H", 0.5, 0.8333, 0.3322], ["H", 0.6667, 0.6667, 0.3322], ["H", 0.6667, 0.1667, 0.3322], ["H", 0.8333, 0.5, 0.3322], ["H", 0.0, 0.8333, 0.3322], ["H", 1.0, 0.3333, 0.3322], ["Ga", 0.0008, 0.4972, 0.001], ["Ga", 0.1684, 0.8319, 0.9997], ["Ga", 0.0016, 0.0014, 0.0013], ["Ga", 0.1722, 0.3411, 0.0016], ["Ga", 0.3373, 0.6705, 0.0011], ["Ga", 0.3307, 0.1655, 0.998], ["Ga", 0.5066, 0.5042, 0.0], ["Ga", 0.6709, 0.8357, 0.9998], ["Ga", 0.5027, 0.003, 0.9989], ["Ga", 0.6688, 0.337, 0.999], ["Ga", 0.8395, 0.67, 0.0008], ["Ga", 0.8419, 0.1696, 0.0007], ["N", 0.168, 0.666, 0.0133], ["N", 0.3339, 0.0009, 0.0125], ["N", 0.1694, 0.1706, 0.0128], ["N", 0.3418, 0.5063, 0.0141], ["N", 0.5047, 0.8382, 0.013], ["N", 0.4987, 0.332, 0.012], ["N", 0.6721, 0.6695, 0.0134], ["N", 0.8351, 0.0003, 0.0142], ["N", 0.671, 0.1693, 0.0117], ["N", 0.8344, 0.5007, 0.0135], ["N", 0.0058, 0.8358, 0.0137], ["N", 0.0039, 0.3346, 0.015], ["Ga", 0.1667, 0.6665, 0.0539], ["Ga", 0.3334, 0.0003, 0.0533], ["Ga", 0.1676, 0.1673, 0.0537], ["Ga", 0.3348, 0.501, 0.0542], ["Ga", 0.5012, 0.8345, 0.0537], ["Ga", 0.4996, 0.3329, 0.0531], ["Ga", 0.6673, 0.6672, 0.0538], ["Ga", 0.8333, 0.9999, 0.0542], ["Ga", 0.6673, 0.167, 0.0531], ["Ga", 0.8332, 0.4997, 0.0538], ["Ga", 0.0009, 0.8334, 0.0541], ["Ga", 0.0003, 0.3333, 0.0546], ["N", 0.0, 0.5, 0.0672], ["N", 0.1667, 0.8333, 0.0672], ["N", 0.0, 0.0, 0.0672], ["N", 0.1667, 0.3333, 0.0672], ["N", 0.3333, 0.6667, 0.0672], ["N", 0.3333, 0.1667, 0.0672], ["N", 0.5, 0.5, 0.0672], ["N", 0.6667, 0.8333, 0.0672], ["N", 0.5, 0.0, 0.0672], ["N", 0.6667, 0.3333, 0.0672], ["N", 0.8333, 0.6667, 0.0672], ["N", 0.8333, 0.1667, 0.0672], ["Ga", 0.0, 0.5, 0.1078], ["Ga", 0.1667, 0.8333, 0.1078], ["Ga", 0.0, 0.0, 0.1078], ["Ga", 0.1667, 0.3333, 0.1078], ["Ga", 0.3333, 0.6667, 0.1078], ["Ga", 0.3333, 0.1667, 0.1078], ["Ga", 0.5, 0.5, 0.1078], ["Ga", 0.6667, 0.8333, 0.1078], ["Ga", 0.5, 0.0, 0.1078], ["Ga", 0.6667, 0.3333, 0.1078], ["Ga", 0.8333, 0.6667, 0.1078], ["Ga", 0.8333, 0.1667, 0.1078], ["N", 0.1667, 0.6667, 0.1211], ["N", 0.3333, 1.0, 0.1211], ["N", 0.1667, 0.1667, 0.1211], ["N", 0.3333, 0.5, 0.1211], ["N", 0.5, 0.8333, 0.1211], ["N", 0.5, 0.3333, 0.1211], ["N", 0.6667, 0.6667, 0.1211], ["N", 0.8333, 1.0, 0.1211], ["N", 0.6667, 0.1667, 0.1211], ["N", 0.8333, 0.5, 0.1211], ["N", 0.0, 0.8333, 0.1211], ["N", 1.0, 0.3333, 0.1211], ["Ga", 0.1667, 0.6667, 0.1617], ["Ga", 0.3333, 1.0, 0.1617], ["Ga", 0.1667, 0.1667, 0.1617], ["Ga", 0.3333, 0.5, 0.1617], ["Ga", 0.5, 0.8333, 0.1617], ["Ga", 0.5, 0.3333, 0.1617], ["Ga", 0.6667, 0.6667, 0.1617], ["Ga", 0.8333, 1.0, 0.1617], ["Ga", 0.6667, 0.1667, 0.1617], ["Ga", 0.8333, 0.5, 0.1617], ["Ga", 0.0, 0.8333, 0.1617], ["Ga", 1.0, 0.3333, 0.1617], ["N", 0.0, 0.5, 0.175], ["N", 0.1667, 0.8333, 0.175], ["N", 0.0, 0.0, 0.175], ["N", 0.1667, 0.3333, 0.175], ["N", 0.3333, 0.6667, 0.175], ["N", 0.3333, 0.1667, 0.175], ["N", 0.5, 0.5, 0.175], ["N", 0.6667, 0.8333, 0.175], ["N", 0.5, 0.0, 0.175], ["N", 0.6667, 0.3333, 0.175], ["N", 0.8333, 0.6667, 0.175], ["N", 0.8333, 0.1667, 0.175], ["Ga", 0.0, 0.5, 0.2156], ["Ga", 0.1667, 0.8333, 0.2156], ["Ga", 0.0, 0.0, 0.2156], ["Ga", 0.1667, 0.3333, 0.2156], ["Ga", 0.3333, 0.6667, 0.2156], ["Ga", 0.3333, 0.1667, 0.2156], ["Ga", 0.5, 0.5, 0.2156], ["Ga", 0.6667, 0.8333, 0.2156], ["Ga", 0.5, 0.0, 0.2156], ["Ga", 0.6667, 0.3333, 0.2156], ["Ga", 0.8333, 0.6667, 0.2156], ["Ga", 0.8333, 0.1667, 0.2156], ["N", 0.1667, 0.6667, 0.2289], ["N", 0.3333, 1.0, 0.2289], ["N", 0.1667, 0.1667, 0.2289], ["N", 0.3333, 0.5, 0.2289], ["N", 0.5, 0.8333, 0.2289], ["N", 0.5, 0.3333, 0.2289], ["N", 0.6667, 0.6667, 0.2289], ["N", 0.8333, 1.0, 0.2289], ["N", 0.6667, 0.1667, 0.2289], ["N", 0.8333, 0.5, 0.2289], ["N", 0.0, 0.8333, 0.2289], ["N", 1.0, 0.3333, 0.2289], ["H", 0.3333, 1.0, 0.2501], ["H", 0.1667, 0.1667, 0.2501], ["H", 0.3333, 0.5, 0.2501], ["H", 0.5, 0.8333, 0.2501], ["H", 0.6667, 0.6667, 0.2501], ["H", 0.6667, 0.1667, 0.2501], ["H", 0.8333, 0.5, 0.2501], ["H", 0.0, 0.8333, 0.2501], ["H", 1.0, 0.3333, 0.2501], ["O", 0.4871, 0.0241, 0.7789], ["Ga", 0.6203, 0.7268, 0.7821], ["Ga", 0.8282, 0.4334, 0.9419], ["Ga", 0.9995, 0.0173, 0.8279], ["O", 0.3651, 0.8452, 0.8363], ["O", 0.9035, 0.7169, 0.8628], ["O", 0.3619, 0.5287, 0.91], ["O", 0.8425, 0.2855, 0.8665], ["Ga", 0.7993, 0.5862, 0.8887], ["Ga", 0.5066, 0.8601, 0.6387], ["O", 0.8312, 0.6554, 0.6188], ["O", 0.825, 0.2847, 0.924], ["O", 0.8897, 0.576, 0.7632], ["O", 0.8188, 0.816, 0.6607], ["Zn", 0.2322, 0.0808, 0.8652], ["Ga", 0.4997, 0.1639, 0.6352], ["O", 0.104, 0.4523, 0.9131], ["O", 0.9835, 0.1744, 0.6614], ["O", 0.9765, 0.4603, 0.9639], ["Zn", 0.5132, 0.151, 0.8127], ["O", 0.4749, 0.1361, 0.6722], ["O", 0.5219, 0.1651, 0.9037], ["O", 0.72, 0.503, 0.6694], ["O", 0.5254, 0.9098, 0.717], ["Zn", 0.6716, 0.6733, 0.6355], ["O", 0.554, 0.3118, 0.792], ["Ga", 0.3541, 0.5296, 0.9486], ["O", 0.8526, 0.9968, 0.9088], ["O", 0.694, 0.847, 0.9616], ["Ga", 0.2547, 0.62, 0.8999], ["O", 0.7805, 0.6311, 0.7155], ["O", 0.3357, 0.8063, 0.9081], ["Ga", 0.3559, 0.3598, 0.6356], ["O", 0.0421, 0.3057, 0.7156], ["Ga", 0.5184, 0.4364, 0.8084], ["O", 0.4909, 0.3613, 0.7194], ["Ga", 0.2619, 0.3629, 0.8364], ["O", 0.5978, 0.8612, 0.7997], ["O", 0.6387, 0.034, 0.8771], ["O", 0.9977, 0.9884, 0.9631], ["O", 0.3538, 0.3995, 0.7865], ["Zn", 0.6875, 0.6812, 0.9438], ["O", 0.1841, 0.1318, 0.7023], ["O", 0.3504, 0.6876, 0.962], ["O", 0.1484, 0.4679, 0.7622], ["O", 0.9706, 0.4636, 0.6207], ["Ga", 0.0327, 0.1563, 0.6961], ["Ga", 0.0065, 0.2906, 0.7544], ["O", 0.4379, 0.3838, 0.8437], ["O", 0.9734, 0.9639, 0.6211], ["O", 0.6577, 0.3457, 0.9605], ["Ga", 0.15, 0.0837, 0.939], ["O", 0.1176, 0.5017, 0.6637], ["O", 0.6748, 0.408, 0.8811], ["O", 0.3445, 0.0343, 0.7152], ["O", 0.0278, 0.7153, 0.6674], ["Ga", 0.0269, 0.3379, 0.639], ["Zn", 0.0402, 0.5489, 0.7809], ["Ga", 0.1926, 0.0215, 0.7323], ["O", 0.9827, 0.8701, 0.808], ["O", 0.8696, 0.1702, 0.6186], ["O", 0.4106, 0.3705, 0.6711], ["O", 0.6519, 0.3125, 0.6189], ["Ga", 0.1083, 0.4902, 0.7027], ["Ga", 0.8699, 0.7138, 0.7486], ["O", 0.5125, 0.5356, 0.9617], ["Ga", 0.2206, 0.6582, 0.8308], ["Ga", 0.2212, 0.2133, 0.7815], ["Ga", 0.8402, 0.0108, 0.6395], ["Ga", 0.0039, 0.7523, 0.9391], ["Ga", 0.7245, 0.856, 0.6889], ["O", 0.6539, 0.8374, 0.6184], ["O", 0.9388, 0.4885, 0.7115], ["O", 0.8721, 0.9944, 0.7099], ["Ga", 0.8173, 0.4039, 0.7436], ["O", 0.8908, 0.1668, 0.9639], ["O", 0.2669, 0.6418, 0.7127], ["O", 0.5709, 0.681, 0.6987], ["O", 0.1097, 0.2157, 0.9255], ["O", 0.277, 0.703, 0.7896], ["O", 0.0167, 0.8946, 0.7417], ["Ga", 0.5936, 0.5136, 0.6966], ["O", 0.0379, 0.9993, 0.8643], ["O", 0.8481, 0.6716, 0.9625], ["O", 0.507, 0.0119, 0.6195], ["O", 0.7716, 0.8015, 0.759], ["O", 0.7676, 0.7155, 0.907], ["O", 0.8889, 0.3396, 0.7707], ["Ga", 0.845, 0.0012, 0.9456], ["Ga", 0.705, 0.2117, 0.8951], ["Ga", 0.961, 0.724, 0.8279], ["O", 0.1899, 0.3487, 0.621], ["O", 0.3162, 0.1517, 0.9588], ["O", 0.0729, 0.9137, 0.9169], ["Ga", 0.885, 0.5946, 0.6904], ["O", 0.4139, 0.1184, 0.8514], ["O", 0.3612, 0.8321, 0.665], ["Ga", 0.9178, 0.8904, 0.8934], ["O", 0.2971, 0.1334, 0.7611], ["Zn", 0.8048, 0.4743, 0.6354], ["O", 0.2664, 0.5172, 0.8207], ["O", 0.653, 0.2497, 0.7351], ["Ga", 0.9778, 0.8086, 0.6394], ["O", 0.6478, 0.6156, 0.8046], ["O", 0.3554, 0.1955, 0.6209], ["O", 0.7849, 0.0644, 0.7592], ["O", 0.1677, 0.8087, 0.9603], ["O", 0.0399, 0.6216, 0.8181], ["O", 0.5064, 0.5154, 0.6193], ["O", 0.0503, 0.1525, 0.7629], ["Ga", 0.8961, 0.9825, 0.7484], ["Zn", 0.4438, 0.9614, 0.8698], ["Ga", 0.7354, 0.0496, 0.7955], ["O", 0.6772, 0.1364, 0.8194], ["Ga", 0.0174, 0.3276, 0.9425], ["O", 0.1694, 0.1798, 0.8185], ["Ga", 0.1878, 0.694, 0.6474], ["O", 0.3217, 0.2344, 0.8932], ["O", 0.1483, 0.3248, 0.8662], ["O", 0.3382, 0.7022, 0.6217], ["Ga", 0.3092, 0.5481, 0.7815], ["Ga", 0.3426, 0.8381, 0.9453], ["O", 0.1682, 0.6004, 0.8668], ["O", 0.4794, 0.0019, 0.9605], ["Zn", 0.4954, 0.178, 0.9424], ["O", 0.9192, 0.586, 0.9173], ["Ga", 0.4902, 0.285, 0.8752], ["Ga", 0.768, 0.1171, 0.8495], ["Zn", 0.6063, 0.0614, 0.7452], ["Ga", 0.4449, 0.7122, 0.7223], ["Zn", 0.0265, 0.4083, 0.8743], ["Ga", 0.3845, 0.218, 0.6939], ["O", 0.6719, 0.9518, 0.6635], ["O", 0.1378, 0.8063, 0.6219], ["O", 0.8608, 0.061, 0.8247], ["O", 0.4668, 0.6548, 0.7578], ["Ga", 0.43, 0.868, 0.7993], ["Zn", 0.5011, 0.2622, 0.7534], ["Ga", 0.4259, 0.9624, 0.6928], ["Ga", 0.2307, 0.3361, 0.8996], ["O", 0.19, 0.3941, 0.9649]]}, "structure_after_r2scan": {"lattice_angstrom": [[9.567, 5.524, 0.0], [-9.567, 5.524, 0.0], [0.0, 0.0, 48.185]], "sites_fractional": [["Ga", 0.9934, 0.493, 0.5826], ["Ga", 0.1635, 0.8274, 0.5837], ["Ga", 0.9963, 0.9953, 0.583], ["Ga", 0.1668, 0.3337, 0.582], ["Ga", 0.3308, 0.6667, 0.5839], ["Ga", 0.3309, 0.1671, 0.5822], ["Ga", 0.501, 0.5024, 0.5814], ["Ga", 0.6631, 0.8331, 0.5809], ["Ga", 0.4991, 0.9993, 0.5812], ["Ga", 0.6617, 0.3281, 0.5811], ["Ga", 0.833, 0.6656, 0.5802], ["Ga", 0.8336, 0.1647, 0.5815], ["N", 0.162, 0.6612, 0.5698], ["N", 0.3293, 0.9981, 0.5699], ["N", 0.1632, 0.1641, 0.5698], ["N", 0.3328, 0.5018, 0.5692], ["N", 0.4954, 0.8317, 0.5685], ["N", 0.4973, 0.3331, 0.5684], ["N", 0.6667, 0.6675, 0.5684], ["N", 0.8324, 0.9971, 0.5684], ["N", 0.6666, 0.1645, 0.5683], ["N", 0.8292, 0.4961, 0.5687], ["N", 0.0012, 0.8323, 0.5688], ["N", 0.0008, 0.332, 0.5685], ["Ga", 0.1662, 0.666, 0.5291], ["Ga", 0.3322, 0.9995, 0.5289], ["Ga", 0.1659, 0.1662, 0.5288], ["Ga", 0.3331, 0.5008, 0.5287], ["Ga", 0.4989, 0.8328, 0.5283], ["Ga", 0.4997, 0.3335, 0.5282], ["Ga", 0.6666, 0.6668, 0.528], ["Ga", 0.8336, 0.9997, 0.5283], ["Ga", 0.667, 0.1663, 0.5281], ["Ga", 0.8331, 0.4993, 0.5283], ["Ga", 0.0009, 0.8338, 0.5285], ["Ga", 0.0005, 0.3335, 0.5284], ["N", 0.0, 0.5, 0.5151], ["N", 0.1667, 0.8333, 0.5151], ["N", 0.0, 0.0, 0.5151], ["N", 0.1667, 0.3333, 0.5151], ["N", 0.3333, 0.6667, 0.5151], ["N", 0.3333, 0.1667, 0.5151], ["N", 0.5, 0.5, 0.5151], ["N", 0.6667, 0.8333, 0.5151], ["N", 0.5, 0.0, 0.5151], ["N", 0.6667, 0.3333, 0.5151], ["N", 0.8333, 0.6667, 0.5151], ["N", 0.8333, 0.1667, 0.5151], ["Ga", 0.0, 0.5, 0.4745], ["Ga", 0.1667, 0.8333, 0.4745], ["Ga", 0.0, 0.0, 0.4745], ["Ga", 0.1667, 0.3333, 0.4745], ["Ga", 0.3333, 0.6667, 0.4745], ["Ga", 0.3333, 0.1667, 0.4745], ["Ga", 0.5, 0.5, 0.4745], ["Ga", 0.6667, 0.8333, 0.4745], ["Ga", 0.5, 0.0, 0.4745], ["Ga", 0.6667, 0.3333, 0.4745], ["Ga", 0.8333, 0.6667, 0.4745], ["Ga", 0.8333, 0.1667, 0.4745], ["N", 0.1667, 0.6667, 0.4612], ["N", 0.3333, 1.0, 0.4612], ["N", 0.1667, 0.1667, 0.4612], ["N", 0.3333, 0.5, 0.4612], ["N", 0.5, 0.8333, 0.4612], ["N", 0.5, 0.3333, 0.4612], ["N", 0.6667, 0.6667, 0.4612], ["N", 0.8333, 1.0, 0.4612], ["N", 0.6667, 0.1667, 0.4612], ["N", 0.8333, 0.5, 0.4612], ["N", 0.0, 0.8333, 0.4612], ["N", 1.0, 0.3333, 0.4612], ["Ga", 0.1667, 0.6667, 0.4206], ["Ga", 0.3333, 1.0, 0.4206], ["Ga", 0.1667, 0.1667, 0.4206], ["Ga", 0.3333, 0.5, 0.4206], ["Ga", 0.5, 0.8333, 0.4206], ["Ga", 0.5, 0.3333, 0.4206], ["Ga", 0.6667, 0.6667, 0.4206], ["Ga", 0.8333, 1.0, 0.4206], ["Ga", 0.6667, 0.1667, 0.4206], ["Ga", 0.8333, 0.5, 0.4206], ["Ga", 0.0, 0.8333, 0.4206], ["Ga", 1.0, 0.3333, 0.4206], ["N", 0.0, 0.5, 0.4073], ["N", 0.1667, 0.8333, 0.4073], ["N", 0.0, 0.0, 0.4073], ["N", 0.1667, 0.3333, 0.4073], ["N", 0.3333, 0.6667, 0.4073], ["N", 0.3333, 0.1667, 0.4073], ["N", 0.5, 0.5, 0.4073], ["N", 0.6667, 0.8333, 0.4073], ["N", 0.5, 0.0, 0.4073], ["N", 0.6667, 0.3333, 0.4073], ["N", 0.8333, 0.6667, 0.4073], ["N", 0.8333, 0.1667, 0.4073], ["Ga", 0.0, 0.5, 0.3667], ["Ga", 0.1667, 0.8333, 0.3667], ["Ga", 0.0, 0.0, 0.3667], ["Ga", 0.1667, 0.3333, 0.3667], ["Ga", 0.3333, 0.6667, 0.3667], ["Ga", 0.3333, 0.1667, 0.3667], ["Ga", 0.5, 0.5, 0.3667], ["Ga", 0.6667, 0.8333, 0.3667], ["Ga", 0.5, 0.0, 0.3667], ["Ga", 0.6667, 0.3333, 0.3667], ["Ga", 0.8333, 0.6667, 0.3667], ["Ga", 0.8333, 0.1667, 0.3667], ["N", 0.1667, 0.6667, 0.3534], ["N", 0.3333, 1.0, 0.3534], ["N", 0.1667, 0.1667, 0.3534], ["N", 0.3333, 0.5, 0.3534], ["N", 0.5, 0.8333, 0.3534], ["N", 0.5, 0.3333, 0.3534], ["N", 0.6667, 0.6667, 0.3534], ["N", 0.8333, 1.0, 0.3534], ["N", 0.6667, 0.1667, 0.3534], ["N", 0.8333, 0.5, 0.3534], ["N", 0.0, 0.8333, 0.3534], ["N", 1.0, 0.3333, 0.3534], ["H", 0.3333, 1.0, 0.3322], ["H", 0.1667, 0.1667, 0.3322], ["H", 0.3333, 0.5, 0.3322], ["H", 0.5, 0.8333, 0.3322], ["H", 0.6667, 0.6667, 0.3322], ["H", 0.6667, 0.1667, 0.3322], ["H", 0.8333, 0.5, 0.3322], ["H", 0.0, 0.8333, 0.3322], ["H", 1.0, 0.3333, 0.3322], ["Ga", 0.999, 0.4971, 0.0012], ["Ga", 0.1666, 0.8316, 0.9995], ["Ga", 0.0004, 0.0013, 0.0012], ["Ga", 0.1705, 0.341, 0.0019], ["Ga", 0.3358, 0.6703, 0.0011], ["Ga", 0.329, 0.1651, 0.9983], ["Ga", 0.5046, 0.504, 0.0], ["Ga", 0.6697, 0.8361, 1.0], ["Ga", 0.5009, 0.0025, 0.9987], ["Ga", 0.6682, 0.3376, 0.9993], ["Ga", 0.8382, 0.6703, 0.0009], ["Ga", 0.841, 0.1689, 0.001], ["N", 0.1669, 0.6663, 0.0133], ["N", 0.3326, 0.0005, 0.0125], ["N", 0.168, 0.1706, 0.0129], ["N", 0.3405, 0.5066, 0.0142], ["N", 0.5033, 0.8382, 0.013], ["N", 0.4975, 0.3321, 0.0121], ["N", 0.6704, 0.6693, 0.0134], ["N", 0.8343, 0.9997, 0.0145], ["N", 0.6697, 0.1689, 0.0117], ["N", 0.8334, 0.5013, 0.0138], ["N", 0.0051, 0.8361, 0.0137], ["N", 0.0026, 0.3347, 0.0152], ["Ga", 0.1665, 0.6667, 0.0539], ["Ga", 0.3331, 0.0001, 0.0533], ["Ga", 0.1673, 0.1673, 0.0537], ["Ga", 0.3347, 0.5012, 0.0542], ["Ga", 0.501, 0.8345, 0.0536], ["Ga", 0.4993, 0.333, 0.0532], ["Ga", 0.6671, 0.6671, 0.0538], ["Ga", 0.8333, 0.9997, 0.0543], ["Ga", 0.667, 0.1668, 0.0531], ["Ga", 0.833, 0.5, 0.054], ["Ga", 0.0009, 0.8335, 0.054], ["Ga", 0.0002, 0.3334, 0.0547], ["N", 0.0, 0.5, 0.0672], ["N", 0.1667, 0.8333, 0.0672], ["N", 0.0, 0.0, 0.0672], ["N", 0.1667, 0.3333, 0.0672], ["N", 0.3333, 0.6667, 0.0672], ["N", 0.3333, 0.1667, 0.0672], ["N", 0.5, 0.5, 0.0672], ["N", 0.6667, 0.8333, 0.0672], ["N", 0.5, 0.0, 0.0672], ["N", 0.6667, 0.3333, 0.0672], ["N", 0.8333, 0.6667, 0.0672], ["N", 0.8333, 0.1667, 0.0672], ["Ga", 0.0, 0.5, 0.1078], ["Ga", 0.1667, 0.8333, 0.1078], ["Ga", 0.0, 0.0, 0.1078], ["Ga", 0.1667, 0.3333, 0.1078], ["Ga", 0.3333, 0.6667, 0.1078], ["Ga", 0.3333, 0.1667, 0.1078], ["Ga", 0.5, 0.5, 0.1078], ["Ga", 0.6667, 0.8333, 0.1078], ["Ga", 0.5, 0.0, 0.1078], ["Ga", 0.6667, 0.3333, 0.1078], ["Ga", 0.8333, 0.6667, 0.1078], ["Ga", 0.8333, 0.1667, 0.1078], ["N", 0.1667, 0.6667, 0.1211], ["N", 0.3333, 1.0, 0.1211], ["N", 0.1667, 0.1667, 0.1211], ["N", 0.3333, 0.5, 0.1211], ["N", 0.5, 0.8333, 0.1211], ["N", 0.5, 0.3333, 0.1211], ["N", 0.6667, 0.6667, 0.1211], ["N", 0.8333, 1.0, 0.1211], ["N", 0.6667, 0.1667, 0.1211], ["N", 0.8333, 0.5, 0.1211], ["N", 0.0, 0.8333, 0.1211], ["N", 1.0, 0.3333, 0.1211], ["Ga", 0.1667, 0.6667, 0.1617], ["Ga", 0.3333, 1.0, 0.1617], ["Ga", 0.1667, 0.1667, 0.1617], ["Ga", 0.3333, 0.5, 0.1617], ["Ga", 0.5, 0.8333, 0.1617], ["Ga", 0.5, 0.3333, 0.1617], ["Ga", 0.6667, 0.6667, 0.1617], ["Ga", 0.8333, 1.0, 0.1617], ["Ga", 0.6667, 0.1667, 0.1617], ["Ga", 0.8333, 0.5, 0.1617], ["Ga", 0.0, 0.8333, 0.1617], ["Ga", 1.0, 0.3333, 0.1617], ["N", 0.0, 0.5, 0.175], ["N", 0.1667, 0.8333, 0.175], ["N", 0.0, 0.0, 0.175], ["N", 0.1667, 0.3333, 0.175], ["N", 0.3333, 0.6667, 0.175], ["N", 0.3333, 0.1667, 0.175], ["N", 0.5, 0.5, 0.175], ["N", 0.6667, 0.8333, 0.175], ["N", 0.5, 0.0, 0.175], ["N", 0.6667, 0.3333, 0.175], ["N", 0.8333, 0.6667, 0.175], ["N", 0.8333, 0.1667, 0.175], ["Ga", 0.0, 0.5, 0.2156], ["Ga", 0.1667, 0.8333, 0.2156], ["Ga", 0.0, 0.0, 0.2156], ["Ga", 0.1667, 0.3333, 0.2156], ["Ga", 0.3333, 0.6667, 0.2156], ["Ga", 0.3333, 0.1667, 0.2156], ["Ga", 0.5, 0.5, 0.2156], ["Ga", 0.6667, 0.8333, 0.2156], ["Ga", 0.5, 0.0, 0.2156], ["Ga", 0.6667, 0.3333, 0.2156], ["Ga", 0.8333, 0.6667, 0.2156], ["Ga", 0.8333, 0.1667, 0.2156], ["N", 0.1667, 0.6667, 0.2289], ["N", 0.3333, 1.0, 0.2289], ["N", 0.1667, 0.1667, 0.2289], ["N", 0.3333, 0.5, 0.2289], ["N", 0.5, 0.8333, 0.2289], ["N", 0.5, 0.3333, 0.2289], ["N", 0.6667, 0.6667, 0.2289], ["N", 0.8333, 1.0, 0.2289], ["N", 0.6667, 0.1667, 0.2289], ["N", 0.8333, 0.5, 0.2289], ["N", 0.0, 0.8333, 0.2289], ["N", 1.0, 0.3333, 0.2289], ["H", 0.3333, 1.0, 0.2501], ["H", 0.1667, 0.1667, 0.2501], ["H", 0.3333, 0.5, 0.2501], ["H", 0.5, 0.8333, 0.2501], ["H", 0.6667, 0.6667, 0.2501], ["H", 0.6667, 0.1667, 0.2501], ["H", 0.8333, 0.5, 0.2501], ["H", 0.0, 0.8333, 0.2501], ["H", 1.0, 0.3333, 0.2501], ["O", 0.4762, 0.0177, 0.7803], ["Ga", 0.601, 0.7156, 0.7823], ["Ga", 0.8247, 0.4275, 0.9418], ["Ga", 0.9907, 0.0122, 0.8281], ["O", 0.3451, 0.835, 0.8368], ["O", 0.9054, 0.7256, 0.865], ["O", 0.3539, 0.5253, 0.9099], ["O", 0.8312, 0.2676, 0.869], ["Ga", 0.7884, 0.5856, 0.8888], ["Ga", 0.4998, 0.8587, 0.6391], ["O", 0.8284, 0.6563, 0.6189], ["O", 0.8243, 0.275, 0.9261], ["O", 0.8685, 0.5627, 0.7621], ["O", 0.8114, 0.8257, 0.6611], ["Zn", 0.2315, 0.081, 0.8654], ["Ga", 0.4938, 0.1625, 0.6356], ["O", 0.0938, 0.4557, 0.9143], ["O", 0.9732, 0.1699, 0.6618], ["O", 0.9718, 0.4579, 0.9644], ["Zn", 0.5063, 0.1475, 0.8137], ["O", 0.4655, 0.1349, 0.6725], ["O", 0.5416, 0.1885, 0.9056], ["O", 0.7034, 0.516, 0.6675], ["O", 0.5085, 0.9046, 0.7175], ["Zn", 0.6674, 0.6637, 0.6378], ["O", 0.5379, 0.3027, 0.7923], ["Ga", 0.3499, 0.5292, 0.9484], ["O", 0.8532, 0.997, 0.9087], ["O", 0.6929, 0.8484, 0.9619], ["Ga", 0.2451, 0.615, 0.8997], ["O", 0.7603, 0.6247, 0.7157], ["O", 0.3313, 0.8032, 0.9078], ["Ga", 0.3485, 0.3572, 0.6357], ["O", 0.0261, 0.3043, 0.7153], ["Ga", 0.4996, 0.4264, 0.8085], ["O", 0.4761, 0.3573, 0.7199], ["Ga", 0.2434, 0.3547, 0.8365], ["O", 0.5755, 0.8447, 0.8016], ["O", 0.6242, 0.0136, 0.8791], ["O", 0.9973, 0.9859, 0.9631], ["O", 0.3404, 0.3958, 0.7849], ["Zn", 0.683, 0.6807, 0.9443], ["O", 0.1693, 0.1305, 0.7034], ["O", 0.3491, 0.6881, 0.962], ["O", 0.1222, 0.4558, 0.7653], ["O", 0.9595, 0.4542, 0.6203], ["Ga", 0.0171, 0.1524, 0.6969], ["Ga", 0.9881, 0.2837, 0.7539], ["O", 0.4134, 0.3663, 0.8427], ["O", 0.9731, 0.9626, 0.6211], ["O", 0.6563, 0.3455, 0.961], ["Ga", 0.1479, 0.0812, 0.9386], ["O", 0.1094, 0.5003, 0.6631], ["O", 0.6651, 0.4274, 0.8732], ["O", 0.3244, 0.0267, 0.7142], ["O", 0.0141, 0.7143, 0.6675], ["Ga", 0.0167, 0.3301, 0.6388], ["Zn", 0.0046, 0.5264, 0.7827], ["Ga", 0.1748, 0.0142, 0.7324], ["O", 0.9758, 0.8643, 0.8088], ["O", 0.863, 0.1623, 0.6186], ["O", 0.3968, 0.3666, 0.6716], ["O", 0.6472, 0.3111, 0.6194], ["Ga", 0.0886, 0.4865, 0.7019], ["Ga", 0.8525, 0.7053, 0.7489], ["O", 0.5078, 0.5347, 0.9617], ["Ga", 0.202, 0.6473, 0.8308], ["Ga", 0.2047, 0.2112, 0.7803], ["Ga", 0.8309, 0.0016, 0.64], ["Ga", 0.9978, 0.7481, 0.9389], ["Ga", 0.7076, 0.8552, 0.6893], ["O", 0.6507, 0.8364, 0.6191], ["O", 0.9147, 0.48, 0.7089], ["O", 0.8541, 0.9922, 0.7107], ["Ga", 0.7955, 0.3939, 0.7413], ["O", 0.8946, 0.1641, 0.9649], ["O", 0.2454, 0.6325, 0.7143], ["O", 0.5538, 0.6787, 0.6987], ["O", 0.111, 0.217, 0.926], ["O", 0.2583, 0.6955, 0.7902], ["O", 0.9984, 0.8853, 0.7413], ["Ga", 0.5733, 0.5102, 0.6969], ["O", 0.0386, 0.0045, 0.8644], ["O", 0.8455, 0.673, 0.9629], ["O", 0.4998, 0.01, 0.6198], ["O", 0.7564, 0.793, 0.7603], ["O", 0.7622, 0.7162, 0.9079], ["O", 0.8606, 0.3235, 0.7684], ["Ga", 0.8459, 0.9997, 0.9457], ["Ga", 0.7031, 0.1847, 0.8985], ["Ga", 0.9511, 0.7202, 0.8295], ["O", 0.1828, 0.3457, 0.621], ["O", 0.3127, 0.1498, 0.9592], ["O", 0.0697, 0.9105, 0.9169], ["Ga", 0.8669, 0.5975, 0.6898], ["O", 0.4113, 0.1108, 0.8536], ["O", 0.3512, 0.8285, 0.6654], ["Ga", 0.9165, 0.8879, 0.8929], ["O", 0.2789, 0.1247, 0.7613], ["Zn", 0.8001, 0.4748, 0.6354], ["O", 0.2506, 0.5094, 0.8209], ["O", 0.63, 0.2377, 0.7338], ["Ga", 0.9765, 0.8095, 0.6389], ["O", 0.6309, 0.6049, 0.8046], ["O", 0.3507, 0.1945, 0.6209], ["O", 0.7618, 0.0469, 0.7609], ["O", 0.1635, 0.8061, 0.9601], ["O", 0.0175, 0.6074, 0.8193], ["O", 0.5003, 0.513, 0.6198], ["O", 0.0333, 0.1463, 0.7614], ["Ga", 0.8776, 0.9737, 0.7488], ["Zn", 0.4305, 0.9422, 0.8698], ["Ga", 0.715, 0.0309, 0.7972], ["O", 0.664, 0.1237, 0.8214], ["Ga", 0.017, 0.3262, 0.9431], ["O", 0.1471, 0.1785, 0.817], ["Ga", 0.1846, 0.6906, 0.6472], ["O", 0.3236, 0.2302, 0.8946], ["O", 0.1406, 0.3212, 0.8677], ["O", 0.335, 0.7007, 0.6217], ["Ga", 0.2909, 0.5422, 0.7816], ["Ga", 0.3381, 0.8358, 0.945], ["O", 0.1532, 0.5932, 0.8672], ["O", 0.4751, 0.0001, 0.9603], ["Zn", 0.4916, 0.1798, 0.9436], ["O", 0.9063, 0.5792, 0.9174], ["Ga", 0.4929, 0.2803, 0.8763], ["Ga", 0.7542, 0.1011, 0.851], ["Zn", 0.5928, 0.0554, 0.7464], ["Ga", 0.426, 0.7078, 0.7224], ["Zn", 0.0145, 0.3994, 0.876], ["Ga", 0.3691, 0.2129, 0.6945], ["O", 0.6575, 0.9517, 0.6641], ["O", 0.1331, 0.7996, 0.6218], ["O", 0.8407, 0.0395, 0.8261], ["O", 0.4486, 0.6513, 0.7578], ["Ga", 0.4115, 0.8585, 0.7999], ["Zn", 0.4833, 0.2534, 0.7539], ["Ga", 0.4149, 0.9615, 0.6928], ["Ga", 0.2331, 0.3317, 0.8995], ["O", 0.188, 0.3956, 0.9654]]}, "definitions": "The barrier for holes is the channel's valence edge less the insulator's, and that for electrons is the insulator's conduction edge less the channel's. By our own rule, the glass's valence edge passes over one filled level for every 20 anions, which in oxides usually puts it 0.2 to 0.7 eV under the highest, and with nitrogen can put it further. Its conduction edge passes over up to as many empty levels that are spread over fewer than ten atoms.", "run_times": ["r²SCAN and HSE06 on the channel's crystal (4 atoms): 11 s on 16 vCPUs (Intel Xeon).", "melt, quench and vibrations of the glass with PET-MAD, 6 runs (132 atoms): 1,485 to 2,927 s each on 4 vCPUs (AMD EPYC, Intel Xeon).", "r²SCAN relaxation of the glass in the DFT code, 6 runs (132 atoms): 307 to 552 s each on 16 vCPUs (Intel Xeon).", "levels of the glass in the DFT code, once with HSE06 and twice with dielectric-dependent PBE0, 6 runs (132 atoms): 483 to 1,425 s each on 16 vCPUs (AMD EPYC, Intel Xeon).", "melt and quench of the insulator on the channel with PET-MAD, 10 runs (309 atoms): 1,252 to 4,178 s each on 16 vCPUs (AMD EPYC, Intel Xeon).", "r²SCAN relaxation of the stack in the DFT code, 10 runs (399 atoms): 304 to 793 s each on 16 vCPUs (AMD EPYC, Intel Xeon)."]}